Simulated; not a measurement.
{"formula": "SnGe2F8", "space_group": "C2/m", "property": "electronic permittivity and Born charges", "method": {"name": "HSE06 perturbation theory, with the ions held, on the structure from r²SCAN+rVV10", "program": "dft", "known_error": "In our tests of HSE06 on 19 crystals without moments, the electronic permittivity was typically 2% from the measured one, and at worst 35% too low."}, "notes": ["The indices and the reflectance, at normal incidence, hold well below the gap and above the vibrations, and the polarisability is by Clausius and Mossotti's relation. A single permittivity is a mean over directions, and the single index and the reflectance follow from the mean electronic permittivity. The principal indices are listed lowest first, and the birefringence is their spread.", "Tensors have x along a and y in the plane of a and b, and a Born tensor is that of the atom at its site's listed position, with a row for each direction of the field. An element's sites are numbered in the structure's order.", "The structure's stability wasn't tested in HSE06.", "The values leave out spin–orbit coupling.", "The remaining notes are on the crystal's structure and ground state.", "The gap of a halide in r²SCAN+rVV10 is typically 25 to 35% too narrow, by our tests."], "structure": {"cell": {"a": 9.178, "b": 7.176, "c": 5.093, "beta": 104.31}, "sites": [["Sn", "2a", 0, 0, 0], ["Ge", "4i", 0.3565, 0, 0.7203], ["F", "4i", 0.1292, 0, 0.738], ["F", "4i", 0.3864, 0, 0.0905], ["F", "8j", 0.1273, 0.1941, 0.218]], "relaxed_in": "r²SCAN+rVV10", "starting_structure": "a calculated one from the Alexandria database"}, "values": {"electronic_permittivity": 2.62, "refractive_index": 1.62, "principal_refractive_indices": [1.561, 1.635, 1.656], "birefringence": 0.095, "reflectance_below_the_gap": 0.056, "electronic_polarisability_Å3_per_formula_unit": 13.6, "electronic_permittivity_tensor": [[2.67, 0, 0.02], [0, 2.74, 0], [0.02, 0, 2.44]], "born_charges_e": [{"site": "Sn", "mean": 4.21, "tensor": [[4.4, 0, -0.44], [0, 4.51, 0], [0.17, 0, 3.71]]}, {"site": "Ge", "mean": 2.84, "tensor": [[2.83, 0, 0.42], [0, 3.09, 0], [0.19, 0, 2.61]]}, {"site": "F1", "mean": -1.26, "tensor": [[-2.34, 0, 0.58], [0, -0.61, 0], [0.33, 0, -0.84]]}, {"site": "F2", "mean": -1.17, "tensor": [[-1.14, 0, -0.44], [0, -0.47, 0], [-0.17, 0, -1.91]]}, {"site": "F3", "mean": -1.26, "tensor": [[-0.77, -0.22, -0.17], [-0.27, -2.13, -0.49], [-0.22, -0.28, -0.86]]}]}, "ground_state": {"method": "r²SCAN+rVV10", "program": "dft", "energy_above_hull_meV_per_atom": 88, "magnetic_order": "none"}, "notes_on_the_results": {"notes": ["Light that passes straight through the layers has indices of 1.634 and 1.656, which differ by 0.022."]}, "run_times": {"this_property": ["HSE06 single point (11 atoms, 18 k-points): 6 s on 16 vCPUs (Intel Xeon).", "HSE06 DFPT permittivity and Born charges with their ground state (11 atoms, 18 k-points, further k-points of its own for the field's response): 90 s on 16 vCPUs (Intel Xeon).", "Together these used 26 vCPU-minutes."]}}